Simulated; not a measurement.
{"formula": "Sr2CuO2F2", "space_group": "I4/mmm", "property": "orbital make-up of the electronic states", "method": {"name": "r²SCAN+U (U = 3 eV on Cu), with Löwdin's projections of the states", "program": "our DFT code", "known_error": "In our tests on eleven compounds of Cr to Ni, VASP's U, which acts on other orbitals than our DFT code's, gave the d states 1 to 9 points more of the valence edge, in one made the lowest empty state another band's, and moved the d states' centre up by up to 0.4 eV and the anion's p down by up to 0.6 in the five where those were compared, while another choice of orbitals often changes a share by 10 to 60% of itself."}, "notes": ["Our DFT code projects the states on free atoms' orbitals, made orthogonal by Löwdin's method, and our own script averages over energy, so counts and shares are approximate.", "A shell's centre is the mean energy of the middle 80% of its filled states, over all its element's atoms, and its marks are the means around their 10% and 90% points. Its count includes its share of the bonds, so a formally empty shell has one too.", "What a shell has below the lowest energy that is counted, as in the 2s bands of N, O and F, is left out, so its count can be short.", "Energies are from the valence-band top, and states are counted down to −12 eV. A shell may have gaps between its marks, so its centre is a mean and needn't be a level. Weight in a distant band can pull a mark far out, and the centre too.", "The U lowers the filled states of the shell that it acts on and raises the empty ones, so these figures depend on its size.", "The shares of the highest filled and the lowest empty state are means over any states that are degenerate with them. Those within 0.3 eV can differ, since a flatter band nearby can outweigh that state.", "The rest of the states lies in shells that aren't named, such as most elements' outer s, or in no orbital, as between the atoms. Most metals' empty p shells aren't projected on, so their neighbours' counts and shares take in part of that weight.", "The empty d shell of Sr is projected on for the shares, and not for the counts.", "The d shell of Sr is wide enough to take in part of the neighbours' states, so its weight in the filled states can be too high.", "The remaining notes are on the crystal's structure and ground state.", "In our tests on ten oxides and oxychlorides of divalent Cu, the gap in r²SCAN with a U missed measured ones by 0.4 eV on average, and was from 1.0 too narrow to 0.4 too wide.", "r²SCAN+U can choose the wrong magnetic order, or give one to a crystal that really has none."], "caution": "The crystal's structure or ground state is in some doubt; see the notes after the results.", "values": {"filled_shells": {"Cu 3d": {"electrons_per_atom": 9.2, "centre_eV": -3.75, "lower_mark_eV": -5.6, "upper_mark_eV": -1.5}, "O 2p": {"electrons_per_atom": 5.3, "centre_eV": -2.68, "lower_mark_eV": -5.5, "upper_mark_eV": -1.1}, "F 2p": {"electrons_per_atom": 5.8, "centre_eV": -4.87, "lower_mark_eV": -5.4, "upper_mark_eV": -4.0}}, "shares_within_0.3_eV_of_the_valence_band_top_percent": {"O 2p": 71, "Cu 3d": 24, "the rest": 4}, "shares_within_0.3_eV_of_the_conduction_band_bottom_percent": {"Cu 3d": 67, "O 2p": 18, "Sr 4d": 1, "F 2p": 1, "the rest": 14}, "shares_of_the_highest_filled_state_percent": {"O 2p": 74, "Cu 3d": 22, "the rest": 3}, "shares_of_the_lowest_empty_state_percent": {"Cu 3d": 69, "O 2p": 13, "F 2p": 1, "Sr 4d": 1, "the rest": 16}}, "structure": {"cell": {"a": 3.846, "c": 13.406}, "sites": [["Sr", "4e", 0, 0, 0.3735], ["Cu", "2a", 0, 0, 0], ["O", "4c", 0, 0.5, 0], ["F", "4e", 0, 0, 0.1892]], "relaxed_in": "r²SCAN+U (U = 3 eV on Cu)", "starting_structure": "a calculated one from the Open Quantum Materials Database"}, "ground_state": {"method": "r²SCAN+U", "program": "our DFT code", "energy_above_hull_meV_per_atom": 47, "magnetic_order": "antiferromagnetic"}, "notes_on_the_results": {"notes": ["The remaining notes are on the crystal's structure and ground state.", "Another structure of this formula, one from the Materials Project in space group I4/mmm too but with its atoms arranged differently, lies 27 meV per atom below the crystal.", "The electrons with a U may settle in several states, and this is the lowest that a search found in this cell."]}, "run_times": {"this_property": ["Our DFT code, r²SCAN+U single point with density of states, 2 runs (14 atoms, 5×5×5 k-mesh, 1,210-point k-mesh for the density of states, spin-polarised): 27 to 28 s each on 16 vCPUs (AMD EPYC).", "Of these, the runs added for the analysis of the shells (methods run: r²SCAN+U) used 7.5 vCPU-minutes.", "Of these, the runs added for the analysis of the band edges (methods run: r²SCAN+U) used 7.2 vCPU-minutes.", "A calculation may also rest on runs that weren't added for it."]}}